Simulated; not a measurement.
{"title": "Diffusion of Rh through Nb, by vacancies", "series": ["Guests in Nb, on the host's site", "Rh in elemental metals, on the host's site"], "method": "Plane-wave PAW DFT in our DFT code, in a neutral periodic cell of the ideal crystal, of fixed size, at 0 K, with no zero-point energy or spin–orbit coupling. The learned potential PET-OMat-S 1.0 proposed starting structures, and gives none of the values. r²SCAN relaxed them with quicker settings: a 2×2×2 k-mesh, a smearing of 0.2 eV, coarser grids, larger cores for a host's late metals, and plane waves that fade out around 390 eV. r²SCAN's energies are single points at those structures, on a 5×5×5 mesh (interpolated from a coarser one) with that cutoff at 450 eV and a search for lower electronic and magnetic states, and are extrapolated from a smearing of 0.1 eV to none. PBEsol, RPBE and optB86b-vdW gave single points on the coarse mesh, with spin only where r²SCAN has moments and with those structures stretched to each one's own lattice, and take r²SCAN's correction for the mesh.", "search": "The potential found 3 forms and tried 21 paths between them. r²SCAN then made 4 relaxations, screened the saddles that could matter by single points, and made 2 climbing-image elastic bands, from bent starts. No saddle's vibrations were calculated. The search allows one vacancy, within 5.2 Å of the guest, and at most one host atom on a wrong site, so it leaves out clusters of vacancies. This is diffusion through the perfect lattice, while in a real film grain boundaries are often much faster.", "definitions": "The migration barrier is the highest saddle of the lowest path found on which the guest can travel without end, over the defect's lowest form. The pair has to travel as a whole, so the vacancy must also get round the guest, or leave it and come back. A binding energy is positive where the two attract. The activation energies are the highest saddle over the lone guest on its site, with and without the cost of making the vacancy, and hold at low temperature while few guests are paired. But where a vacancy costs less than the binding energy, most guests on these sites are paired in equilibrium, so the one with equilibrium vacancies counts from the pair, and equals the migration barrier. Clusters aren't allowed for. A guest that prefers another sort of site has to pay that difference too. A removed host atom joins the host. A relaxation volume is by how much the defect would swell a free crystal, and directions are on the conventional cell's three axes.", "known_errors": "Against measurements, the main method's activation energies were 7% off on average (0.23 eV, and at worst 32% too low, for Pt in Pt) for self-diffusion in 9 metals, and 6% off on average (0.22 eV, and at worst 17% too high, for Al in Zr) for 14 solutes in Ni, W, Ti and Zr. Differences between guests in one host were off by 0.28 eV, which is 74% of their mean size, and 10 of the 11 over 0.3 eV had the right sign. That misses our mark for the differences. The barrier wasn't checked apart from the other terms. In tests, a final mesh 1.6 times as dense moved 9 barriers by 0.01 eV on average (0.4% of their size, and 0.03 eV at most), and 21 vacancies' formation energies by 0.03 eV on average (1.4% of their size, and 0.13 eV at most). Cells of twice the size moved 14 barriers by 0.09 eV on average (3.0% of their size, and 0.39 eV at most), and 12 vacancies' formation energies by 0.07 eV on average (2.3% of their size, and 0.29 eV at most). VASP in our DFT code's place moved 7 barriers by 0.01 eV on average (0.3% of their size, and 0.02 eV at most), and 4 vacancies' formation energies by 0.01 eV on average (0.3% of their size, and 0.02 eV at most). The search can miss a lower path or form. Of 53 routes that a test searched again, twice as hard and with other potentials, 4 ended with a saddle or a resting form over 0.1 eV lower, and 2 with one that much higher, by up to 23% of the barrier. Binding energies are less sure in proportion. The denser mesh moved 7 of them by 0.03 eV on average (9% of their size, and 0.06 eV at most), and the larger cells moved 10 by 0.04 eV (10%, and 0.14 eV at most).", "host": {"name": "Nb", "structure": "body-centred cubic", "space_group": "Im-3m (229)", "r²SCAN lattice constants, Å": [3.304, 3.304, 3.304], "r²SCAN bulk modulus, GPa": 175, "supercell": "108 sites, at least 14.02 Å from their images"}, "values": {"migration barrier, eV": {"r²SCAN": 1.64, "PBEsol": 1.62, "RPBE": 1.45, "optB86b-vdW": 1.55}, "vacancy's formation energy, eV": {"r²SCAN": 2.78, "PBEsol": 2.86, "RPBE": 2.61, "optB86b-vdW": 2.8}, "activation energy with equilibrium vacancies, eV": {"r²SCAN": 4.17, "PBEsol": 4.25, "RPBE": 3.84, "optB86b-vdW": 4.13}, "binding energy of the lowest pair, eV": {"r²SCAN": 0.26, "PBEsol": 0.23, "RPBE": 0.22, "optB86b-vdW": 0.22}, "activation energy at a fixed concentration of vacancies, eV": {"r²SCAN": 1.39, "PBEsol": 1.39, "RPBE": 1.23, "optB86b-vdW": 1.33}, "r²SCAN binding energy of a pair 4.67 Å apart, partly with the quicker settings, eV": -0.11, "the path's highest hop that moves the guest": {"in which": "the guest moves 3.01 Å", "its top over the lowest pair, eV": {"r²SCAN": 1.64, "PBEsol": 1.62, "RPBE": 1.45, "optB86b-vdW": 1.55}}, "directions": "That barrier is for travel in all three dimensions.", "agreement": "r²SCAN, PBEsol, RPBE and optB86b-vdW put the migration barrier from 1.45 to 1.64 eV, a spread of 12% of r²SCAN's value."}, "rates": {"about": "Each is log₁₀ of a rate in s⁻¹, as ν exp(−E/kT) with that functional's energy. ν is 2.5 THz, the frequency in a sine-shaped well of the limiting hop's r²SCAN height, length and mass. That leaves out the entropy and the number of equivalent hops, which can add two or more decades, and an error of 0.1 eV is 0.75 decades at 400 °C.", "one pair's passages over the highest saddle": {"100 °C": {"r²SCAN": -9.8, "PBEsol": -9.5, "RPBE": -7.2, "optB86b-vdW": -8.5}, "400 °C": {"r²SCAN": 0.1, "PBEsol": 0.3, "RPBE": 1.5, "optB86b-vdW": 0.8}, "800 °C": {"r²SCAN": 4.7, "PBEsol": 4.8, "RPBE": 5.6, "optB86b-vdW": 5.1}}, "one guest atom's, with equilibrium vacancies": {"100 °C": {"r²SCAN": -43.9, "PBEsol": -45.0, "RPBE": -39.4, "optB86b-vdW": -43.4}, "400 °C": {"r²SCAN": -18.8, "PBEsol": -19.4, "RPBE": -16.3, "optB86b-vdW": -18.5}, "800 °C": {"r²SCAN": -7.2, "PBEsol": -7.6, "RPBE": -5.6, "optB86b-vdW": -7.0}}}, "the lowest form, in r²SCAN": {"form": "The guest is on a site of Nb, 0.04 Å from its centre. Empty site: Nb (3.3 Å from the guest).", "guest's nearest atoms' distances, Å": {"Nb": [2.81, 2.81, 2.81, 2.81, 2.81, 2.82, 2.82, 2.82, 3.26, 3.26, 3.26, 3.26, 3.27]}, "guest's Bader charge, e": -1.6, "guest's Bader volume, Å³": 21.9, "guest's moment, μB": 0.0, "relaxation volume, Å³": -13.3, "atoms around the guest (x y z from it, Å)": "Nb 1.73 -1.56 -1.56; Nb 1.73 1.56 1.56; Nb 1.72 1.57 -1.57; Nb -1.59 -1.65 -1.64; Nb -1.59 1.64 1.65; Nb -1.59 -1.64 1.64; Nb -1.60 1.64 -1.64; Nb 1.74 -1.57 1.57; Nb 0.05 -3.26 0.01; Nb 0.05 -0.01 3.26; Nb 0.05 3.26 0.00; Nb 0.04 0.00 -3.26; Nb -3.27 0.00 0.00"}, "the highest saddle, in r²SCAN": {"on a hop in which": "the guest moves 3.01 Å", "guest's nearest atoms' distances, Å": {"Nb": [2.75, 2.75, 2.75, 2.75, 2.75, 2.75, 3.45, 3.45, 3.45, 3.45, 3.47, 3.47]}, "guest's Bader charge, e": -1.23, "guest's Bader volume, Å³": 23.4, "guest's moment, μB": 0.0, "relaxation volume, Å³": -11.8, "atoms around the guest (x y z from it, Å)": "Nb 0.79 -2.52 -0.79; Nb 0.79 0.79 2.52; Nb -0.79 -0.79 -2.52; Nb -0.79 2.52 0.79; Nb 2.51 -0.79 0.79; Nb -2.52 0.79 -0.79; Nb -2.38 0.79 2.37; Nb 2.38 -0.79 -2.37; Nb 2.38 2.37 0.79; Nb -2.38 -2.37 -0.79; Nb -0.80 2.39 -2.39; Nb 0.80 -2.39 2.39"}, "path": {"about": "Energies here are r²SCAN's with the quicker settings, over form A, which is the lowest with the final ones. These hops can be repeated without end, and each round advances the guest by 1.65 Å along [0 0 1] on average.", "forms": {"A": {"energy, eV": 0.0, "form": "The guest is on a site of Nb, 0.04 Å from its centre. Empty site: Nb (3.3 Å from the guest)."}, "B": {"energy, eV": 0.36, "form": "The guest is on a site of Nb, 0.08 Å from its centre. Empty site: Nb (2.9 Å from the guest)."}}, "hops": [{"from": "A", "to": "B", "in which": "an atom of Nb moves 2.56 Å", "top, eV": 0.76}, {"from": "B", "to": "B", "in which": "the guest moves 3.01 Å", "top, eV": 1.61}, {"from": "B", "to": "A", "in which": "an atom of Nb moves 2.56 Å", "top, eV": 0.76}]}, "run_times": ["r²SCAN relaxation of the perfect supercell, in our DFT code (108 atoms): 98 s on 16 vCPUs (AMD EPYC).", "r²SCAN single points at the full cutoff, on the fine mesh with a search for lower electronic states, and on the coarse mesh, in our DFT code, 2 runs (107 to 108 atoms): 847 to 1,254 s each on 16 vCPUs (AMD EPYC).", "single points in PBEsol, RPBE, optB86b-vdW, in our DFT code, 2 runs (107 to 108 atoms): 233 to 261 s each on 8 vCPUs (AMD EPYC).", "relaxations of a reference crystal or molecule in each functional, in our DFT code, 4 runs (1 atoms): 4 to 12 s each on 8 vCPUs (AMD EPYC).", "a search for forms and paths with the learned potential PET-OMat-S 1.0, which only proposes structures (107 atoms): 173 s on 8 vCPUs (AMD EPYC).", "a stretch of the search for the lowest path, which is many r²SCAN relaxations and elastic bands, in our DFT code (107 atoms): 71 s on one H100.", "r²SCAN single points at the full cutoff, on the fine mesh with a search for lower electronic states, and on the coarse mesh, in our DFT code, 3 runs (107 to 108 atoms): 40 to 47 s each on one H100.", "single points in PBEsol, RPBE, optB86b-vdW, in our DFT code, 2 runs (107 to 108 atoms): 15 to 19 s each on one H100.", "a search for single sites' forms with the learned potential PET-OMat-S 1.0, which only proposes structures, 2 runs (107 to 108 atoms): 84 to 119 s each on 4 vCPUs (AMD EPYC).", "r²SCAN relaxations of one site, in our DFT code, 2 runs (107 to 108 atoms): 88 to 302 s each on 8 vCPUs (AMD EPYC, Intel Xeon 6975P-C)."]}